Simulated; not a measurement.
{"defect": "N in place of O", "place": "0.2 Å into the amorphous InGaZn₄O₇ from interface 2, amorphous InGaZn₄O₇ over amorphous HfO₂", "stack": "amorphous HfO₂ on amorphous InGaZn₄O₇", "series": ["N on the O site in a stack of amorphous HfO₂ on amorphous InGaZn₄O₇, by its depth at interface 2, amorphous InGaZn₄O₇ over amorphous HfO₂"], "model": "The clean cell has 263 atoms and is 11.0 × 11.0 Å in the plane. It repeats 14 Å of amorphous InGaZn₄O₇ and 12 Å of amorphous HfO₂, with no vacuum. The periodic stack has 14 Å of amorphous InGaZn₄O₇ and 12 Å of amorphous HfO₂, with two abrupt interfaces and no hydrogen. Both glasses were melted and quenched together, with walls to keep their cations from mixing, on the learned potential NEP89, and then annealed on the learned potential PET-MAD, while a restraint kept the layers from polarising along the normal. This one was chosen from 10 that r²SCAN relaxed, by their energies, gaps, built-in fields and odd coordinations. r²SCAN aged it by keeping whichever of 560 local disturbances lowered it, and relaxed its atoms and its period at a fixed area. It is one model of many possible local structures.", "method": "Plane-wave PAW DFT in our DFT code, with waves that fade out about a cutoff of 510 eV and end at 561, the one k-point (¼, ¼, ¼) and 0.01 eV of Gaussian smearing. The meta-GGA r²SCAN and the screened hybrid HSE06 each relaxed all the atoms, at a fixed lattice. The learned potential PET-MAD, which knows no charge, relaxed 48 starts near this site and proposed 15 forms. Rough neutral single points, and then the relaxed states' orbitals, suggested which charges could be stable with the Fermi level between about -0.2 and 4.1 eV on HSE06's scale below. No charge past ±4 was tried, nor past ±2 in a cell that differs from the clean one only by an O atom or an added H. This case is an exception, as its search went on to +5. r²SCAN relaxed the likeliest forms, and some that were built by rule, with the charge +5, +4, +3, +2, +1, 0 or −1. In each charge that it held, it also relaxed any new form among the lowest two that another learned potential found from those forms and 32 or more distortions. That search had two rounds, whose starts and forms are counted together, repeats included. The second had more and other distortions, and handed up to twice as many forms to r²SCAN. In the end, in the model of the images, one Gaussian and its dipole were replaced, unless that gave a lower energy, by three Gaussian charges of either sign, at the defect's centre and 4 Å above and below it, which add up to its own and are fitted to the far atoms' potential. The forms were then ranked again. HSE06 relaxed the lowest of them and further starts, with the charge +5, +4, +3, +2, +1, 0 or −1. Each charge's lowest state was then solved again, in every functional, with a free spin and a search for lower electronic states. A charge counts only if it stays at the defect. Its periodic images are removed by this study's own solution of Komsa and Pasquarello's model, with a Gaussian charge and a fitted dipole between layers of calculated permittivity, lined up at the far atoms. As a check, HSE06 relaxed each state again in a cell of twice the area, without that search. A layer's band edges are calculated apart, in the same functional on a k-mesh, and lined up by the potential at its inner atoms. They are the bulk material's, and lack a thin layer's confinement, though a monolayer's are those of the lone sheet. A crystal's have r²SCAN's shift from spin–orbit coupling, which nothing else has, and a glass's lie in the tails of its bands. No energy has vibrations or temperature.", "known_errors": "Against 10 measured levels of dangling bonds at Si and SiC under SiO₂, HSE06 was 0.58 eV off on average (28% of the gap). That failed our check, as it did no better between like cases than predicting no change. On Si its +1/0 levels were on average 0.31 eV too low (28%), and its 0/−1 levels 0.13 eV too high (12%). On SiC those of a C adatom over a second-layer C, which may not be the measured centre, were 2.01 eV too high (62%). Against 46 measured levels of main-group defects in bulk crystals, placed in the middle of such stacks' channels, HSE06 gave a value for 43, and was 0.13 eV off on average (7% of the gap). That missed our marks, but beat predicting no change between like cases. Against 24 measured levels of transition metals placed likewise, HSE06 was 0.18 eV off on average (13% of the gap). That passed our check. Against 9 measured levels in insulators, which are less surely assigned, HSE06 gave a value for 7, and was 0.54 eV off on average (8% of the insulator's calculated gap), mostly too low. That missed our marks, but beat predicting no change between like cases. Against 36 measured valence offsets at insulators, HSE06 was 0.73 eV off on average (36% of their size), mostly too low. That missed our marks, but beat predicting no change between like cases. HSE06's isotropic hyperfine couplings were a median of 22% from 9 measured ones. That missed our marks, but beat predicting no change between like cases. A 4×4 k-mesh moved r²SCAN's formation energies of seven defects by up to 0.03 eV (about 1%) in a stack on Si that is 12 Å wide, and a Si vacancy's by 0.18 eV (about 5%) in one of 11 Å. The search for forms had one round unless the method says two, and it can miss a lower one, above all in a glass. After one round, a harder search put some charge over 0.1 eV lower in r²SCAN in 18 of 70 random defects, by 0.55 eV on average (19% of those formation energies) and up to 1.3. After two, a third round did so in 8 of 50 others, by 0.47 eV on average (23% of those formation energies) and up to 1.0. A state with fewer than two unpaired electrons had our DFT code's light search for lower electronic states, and its standard one lowered none of 180 such states. In 139 defects, VASP's r²SCAN levels on the same structures differed by 0.02 eV on average (0.8% of the first layer's HSE06 gap).", "notes": ["In charge +5, +4 and −1 the atoms ended in different forms in HSE06 and r²SCAN, so part of their difference is one of structure.", "In HSE06's charge +4 and +3 the stack has rebonded well beyond the defect, and an atom over 5 Å away has moved by over 1 Å. Its energy and levels include that rearrangement.", "A cell of twice the area moves HSE06's energy of charge +2 by -0.21 eV, so the values aren't converged to better than that.", "In a cell of twice the area, charge +4 and +3 relaxed to other bonds, which is part of its change there.", "In HSE06's charge +5 the atoms that have moved or rebonded reach nearly or right across the cell, so that form may need its own periodic images. ", "A level within about 1 eV of an edge of amorphous InGaZn₄O₇ may be that of a carrier which the glass traps by itself, beside the defect.", "At a level outside the gap of amorphous InGaZn₄O₇, one of the two charges would in time give its carrier to those bands. It stays at the defect here, since this thin cell's gap is wider or its own atoms hold it."], "conventions": "Edges, levels and orbitals count from each functional's own valence edge of amorphous InGaZn₄O₇, where that layer comes nearest to the defect. A formation energy has the Fermi level there, and exchanges atoms with N₂ molecules and O₂ molecules. Atoms keep their numbers in the clean stack. The near atoms' places count from the defect's centre, with z across the layers. Each is at its periodic image nearest that, so a bond may cross the cell's edge. An IAO charge is an atom's charge in our DFT code's intrinsic atomic orbitals. A distortion includes any shift of whole layers against each other, which so small a cell can exaggerate.", "the_site_in_the_clean_stack_in_HSE06": {"atoms": [{"atom": "O188", "bonds_angstrom": ["Hf 1.963", "Zn 2.018", "Hf 2.053"], "bond_angles_degrees": [96.9, 121.1, 135.9], "iao_charge": -0.91}]}, "band_edges_eV": {"HSE06": {"amorphous InGaZn₄O₇": {"valence": 0.0, "conduction": 2.47}, "amorphous HfO₂": {"valence": -0.02, "conduction": 5.53}}, "HISS": {"amorphous InGaZn₄O₇": {"valence": 0.0, "conduction": 3.4}, "amorphous HfO₂": {"valence": -0.05, "conduction": 6.3}}, "TASK": {"amorphous InGaZn₄O₇": {"valence": 0.0, "conduction": 2.25}, "amorphous HfO₂": {"valence": -0.2, "conduction": 5.12}}, "r²SCAN": {"amorphous InGaZn₄O₇": {"valence": 0.0, "conduction": 1.32}, "amorphous HfO₂": {"valence": -0.13, "conduction": 4.31}}}, "lowest held charges as the Fermi level rises through the gap of amorphous InGaZn₄O₇": {"HSE06": ["+5", "+4", "+3", "+1"], "HISS": ["+5", "+4", "+3", "+1", "0", "−1"], "TASK": ["+5", "+4", "+3", "+1", "0", "−1"], "r²SCAN": ["+5", "+4", "+3", "+1"]}, "charge_transition_levels": [{"charges": "+5/+4", "eV": {"HSE06": 1.07, "HISS": 1.36, "TASK": 0.25, "r²SCAN": 0.24}, "against amorphous InGaZn₄O₇": {"in the gap": ["HSE06", "HISS", "TASK", "r²SCAN"]}, "in_HSE06": {"both_charges_can_be_the_lowest": true, "mass_weighted_distortion_angstrom_root_u": 15.5, "note": "The two charges differ in their bonds, so the distortion and any relaxation energy include that rebonding, which may have a barrier.", "note_on_the_distortion": "Its largest move is O140's, about 7 Å from the defect, and may be a rearrangement of the stack's own. The atoms within 5 Å of the defect give 9.4 Å√u.", "from the edges of amorphous InGaZn₄O₇, eV": {"over_valence": 1.07, "under_conduction": 1.41}, "from the edges of amorphous HfO₂, eV": {"over_valence": 1.09, "under_conduction": 4.47}, "at the fixed atoms of charge +5": {"vertical_level_eV": 2.74, "relaxation_energy_eV": 1.67}}}, {"charges": "+4/+3", "eV": {"HSE06": 1.96, "HISS": 2.47, "TASK": 1.11, "r²SCAN": 0.96}, "against amorphous InGaZn₄O₇": {"in the gap": ["HSE06", "HISS", "TASK", "r²SCAN"]}, "in_HSE06": {"both_charges_can_be_the_lowest": true, "mass_weighted_distortion_angstrom_root_u": 4.9, "note": "The two charges differ in their bonds, so the distortion and any relaxation energy include that rebonding, which may have a barrier.", "from the edges of amorphous InGaZn₄O₇, eV": {"over_valence": 1.96, "under_conduction": 0.52}, "from the edges of amorphous HfO₂, eV": {"over_valence": 1.97, "under_conduction": 3.58}, "at the fixed atoms of charge +3": {"vertical_level_eV": 0.49, "relaxation_energy_eV": 1.46}, "eV in a cell of twice the area": 1.95}}, {"charges": "+3/+2", "eV": {"HSE06": 2.59, "HISS": 3.17, "TASK": 1.46, "r²SCAN": 1.47}, "against amorphous InGaZn₄O₇": {"over the conduction edge": ["HSE06", "r²SCAN"], "in the gap": ["HISS", "TASK"]}, "in_HSE06": {"both_charges_can_be_the_lowest": false, "mass_weighted_distortion_angstrom_root_u": 18.6, "note": "The two charges differ in their bonds, so the distortion and any relaxation energy include that rebonding, which may have a barrier.", "from the edges of amorphous InGaZn₄O₇, eV": {"over_valence": 2.59, "under_conduction": -0.11}, "from the edges of amorphous HfO₂, eV": {"over_valence": 2.61, "under_conduction": 2.95}, "at the fixed atoms of charge +2": {"vertical_level_eV": 0.17, "relaxation_energy_eV": 2.42}, "eV in a cell of twice the area": 2.31}}, {"charges": "+3/+1", "eV": {"HSE06": 2.27, "HISS": 2.82, "TASK": 1.26, "r²SCAN": 1.27}, "against amorphous InGaZn₄O₇": {"in the gap": ["HSE06", "HISS", "TASK", "r²SCAN"]}, "in_HSE06": {"both_charges_can_be_the_lowest": true, "mass_weighted_distortion_angstrom_root_u": 20.3, "note": "The two charges differ in their bonds, so the distortion and any relaxation energy include that rebonding, which may have a barrier.", "from the edges of amorphous InGaZn₄O₇, eV": {"over_valence": 2.27, "under_conduction": 0.2}, "from the edges of amorphous HfO₂, eV": {"over_valence": 2.29, "under_conduction": 3.26}, "eV in a cell of twice the area": 2.21}}, {"charges": "+2/+1", "eV": {"HSE06": 1.96, "HISS": 2.47, "TASK": 1.07, "r²SCAN": 1.07}, "against amorphous InGaZn₄O₇": {"in the gap": ["HSE06", "HISS", "TASK", "r²SCAN"]}, "in_HSE06": {"both_charges_can_be_the_lowest": false, "note": "The two charges differ in their bonds, so the distortion and any relaxation energy include that rebonding, which may have a barrier.", "from the edges of amorphous InGaZn₄O₇, eV": {"over_valence": 1.96, "under_conduction": 0.52}, "from the edges of amorphous HfO₂, eV": {"over_valence": 1.97, "under_conduction": 3.58}, "at the fixed atoms of charge +1": {"vertical_level_eV": 0.48, "relaxation_energy_eV": 1.48}, "eV in a cell of twice the area": 2.1}}, {"charges": "+1/0", "eV": {"HSE06": 2.49, "HISS": 2.87, "TASK": 1.4, "r²SCAN": 1.41}, "against amorphous InGaZn₄O₇": {"over the conduction edge": ["HSE06", "r²SCAN"], "in the gap": ["HISS", "TASK"]}, "in_HSE06": {"both_charges_can_be_the_lowest": true, "mass_weighted_distortion_angstrom_root_u": 8.1, "note": "The two charges differ in their bonds, so the distortion and any relaxation energy include that rebonding, which may have a barrier.", "from the edges of amorphous InGaZn₄O₇, eV": {"over_valence": 2.49, "under_conduction": -0.01}, "from the edges of amorphous HfO₂, eV": {"over_valence": 2.51, "under_conduction": 3.05}, "at the fixed atoms of charge 0": {"vertical_level_eV": 0.3, "relaxation_energy_eV": 2.18}, "eV in a cell of twice the area": 2.55}}, {"charges": "0/−1", "eV": {"HSE06": 2.66, "HISS": 3.31, "TASK": 1.76, "r²SCAN": 1.81}, "against amorphous InGaZn₄O₇": {"over the conduction edge": ["HSE06", "r²SCAN"], "in the gap": ["HISS", "TASK"]}, "in_HSE06": {"both_charges_can_be_the_lowest": true, "mass_weighted_distortion_angstrom_root_u": 4.4, "from the edges of amorphous InGaZn₄O₇, eV": {"over_valence": 2.66, "under_conduction": -0.19}, "from the edges of amorphous HfO₂, eV": {"over_valence": 2.68, "under_conduction": 2.88}, "at the fixed atoms of charge −1": {"vertical_level_eV": 1.41, "relaxation_energy_eV": 1.25}, "eV in a cell of twice the area": 2.66}}], "U = E(q+1) + E(q−1) − 2E(q), in eV, by q": {"+4": {"HSE06": 0.89, "HISS": 1.11, "TASK": 0.86, "r²SCAN": 0.72}, "+3": {"HSE06": 0.63, "HISS": 0.7, "TASK": 0.34, "r²SCAN": 0.51}, "+2": {"HSE06": -0.63, "HISS": -0.69, "TASK": -0.39, "r²SCAN": -0.4}, "+1": {"HSE06": 0.53, "HISS": 0.4, "TASK": 0.33, "r²SCAN": 0.35}, "0": {"HSE06": 0.17, "HISS": 0.44, "TASK": 0.36, "r²SCAN": 0.39}}, "charge_states": [{"charge": "+5", "formation_energy_eV": {"HSE06": -4.83, "HISS": -6.96, "r²SCAN": -0.01}, "in_HSE06": {"net_spin_moment_mu_B": 0, "atoms": [{"atom": "N264", "bonds_angstrom": {"O193": 1.232, "O197": 1.234, "Hf180": 2.581}, "bond_angles_degrees": [117.8, 118.1, 122.7], "iao_charge": 0.32}, {"atom": "Ga3", "bonds_angstrom": {"O67": 1.855, "O130": 1.862, "O110": 1.872, "O204": 1.913}, "bond_angles_degrees": [102.2, 103.5, 104.4, 111.3, 112.7, 122.3], "iao_charge": 1.02, "iao_charge_in_the_clean_stack": 1.01}, {"atom": "O193", "bonds_angstrom": {"N264": 1.232, "Zn51": 2.033}, "bond_angles_degrees": [129.5], "iao_charge": -0.47, "iao_charge_in_the_clean_stack": -1.21}, {"atom": "Zn30", "bonds_angstrom": {"O231": 1.878, "O134": 1.892, "O226": 1.903}, "bond_angles_degrees": [103.6, 111.2, 145.1], "iao_charge": 1.47, "iao_charge_in_the_clean_stack": 1.5}, {"atom": "O126", "bonds_angstrom": {"Ga2": 1.852, "In18": 2.09, "Zn52": 2.18}, "bond_angles_degrees": [93.4, 116.5, 136.6], "iao_charge": -0.97, "iao_charge_in_the_clean_stack": -0.95}, {"atom": "Zn42", "bonds_angstrom": {"O198": 1.858, "O259": 1.962, "O244": 2.028, "O253": 2.183}, "bond_angles_degrees": [82.9, 89.9, 96.0, 97.7, 113.0, 150.8], "iao_charge": 1.47, "iao_charge_in_the_clean_stack": 1.48}, {"atom": "Zn47", "bonds_angstrom": {"O124": 2.0, "O100": 2.007, "O102": 2.122}, "bond_angles_degrees": [85.7, 100.3, 161.8], "iao_charge": 1.51, "iao_charge_in_the_clean_stack": 1.5}, {"atom": "O67", "bonds_angstrom": {"Ga3": 1.855, "Zn66": 1.974, "Zn40": 2.017}, "bond_angles_degrees": [106.0, 113.8, 121.8], "iao_charge": -1.13, "iao_charge_in_the_clean_stack": -1.26}], "new_bonds_angstrom": {"Ga3–O67": 1.86, "Zn42–O244": 2.03, "Zn42–O253": 2.18, "Zn51–O93": 2.01, "Zn51–O110": 1.96, "Zn52–O126": 2.18, "Zn59–O122": 2.25, "Zn60–O74": 2.06, "Zn61–O134": 2.29, "O94–Hf173": 2.35, "Hf171–O227": 2.69, "Hf179–O198": 2.66, "Hf180–O214": 2.18, "Hf180–N264": 2.58, "O193–N264": 1.23, "O197–N264": 1.23}, "broken_bonds_angstrom": {"Ga3–O193": 3.47, "Zn30–O126": 2.98, "Zn42–O193": 3.19, "Zn47–O67": 2.34, "Zn51–O197": 3.2, "Zn51–O226": 3.41, "Zn52–O93": 2.3, "Zn58–O197": 2.59, "Zn60–O223": 2.78, "Zn61–O193": 2.45, "O94–Hf178": 3.23, "Hf166–O214": 2.96, "Hf173–O207": 2.85}, "largest_move_of_a_host_atom_angstrom": {"within 5 Å": 1.49, "beyond": 0.7}, "localised_orbitals": [{"eV": 2.29, "spin": "both", "filling": 0.0, "share_on_the_near_atoms": 0.94, "largest_shares": {"N264": 0.43, "O193": 0.2, "O197": 0.2}}], "included_correction_for_periodic_images_eV": 1.46, "near_atoms_angstrom": {"N264": [0.9, -0.51, 0.81], "Hf180": [-0.27, -1.44, -1.3], "O197": [2.01, 0.02, 0.66], "O193": [0.53, -0.78, 1.95], "O214": [1.23, 0.02, -1.9], "O253": [-1.95, -0.14, -1.37], "Hf148": [1.16, 1.84, -0.98], "O259": [-1.28, -2.06, 0.49], "Zn42": [-2.41, -0.47, 0.74], "O226": [0.8, 2.3, 1.13], "O209": [-0.71, 2.53, -1.13], "Zn38": [-1.05, 2.14, 1.94], "O198": [-2.6, 1.36, 0.98], "O141": [1.27, -2.64, -1.52], "Zn61": [-0.08, -3.13, 1.71], "Zn51": [1.05, 0.09, 3.72], "In18": [3.26, 1.84, 1.51], "Zn58": [3.29, -2.21, 0.95], "Zn30": [0.73, 4.2, 1.15], "O244": [-4.18, -1.43, 0.5], "O130": [-0.99, -3.15, 3.45], "O204": [-2.15, -0.42, 4.4], "O231": [0.66, 4.89, -0.6], "Zn52": [1.71, 2.77, 4.04], "Ga3": [-1.03, -1.91, 4.84], "O110": [0.64, -1.15, 5.18], "O126": [3.21, 3.58, 2.67], "O134": [0.6, -5.26, 2.24], "O67": [-2.02, -2.77, 6.15], "Ga2": [4.79, 4.53, 2.82], "O102": [-4.31, -0.85, 6.45], "Zn66": [-3.45, -4.06, 5.7], "Zn40": [-0.68, -3.47, 7.48], "Zn47": [-2.81, -1.38, 7.86], "O124": [-1.04, -1.84, 8.66], "O100": [-3.06, 0.48, 8.58]}}}, {"charge": "+4", "formation_energy_eV": {"HSE06": -3.76, "HISS": -5.6, "r²SCAN": 0.23}, "in_HSE06": {"net_spin_moment_mu_B": 1, "atoms": [{"atom": "N264", "bonds_angstrom": {"O193": 1.313, "O197": 1.33, "Hf180": 2.458}, "bond_angles_degrees": [113.5, 119.3, 119.6], "iao_charge": 0.08}, {"atom": "Ga3", "bonds_angstrom": {"O110": 1.852, "O67": 1.856, "O130": 1.864, "O204": 1.918}, "bond_angles_degrees": [103.0, 103.1, 103.1, 110.6, 111.4, 125.2], "iao_charge": 1.01, "iao_charge_in_the_clean_stack": 1.01}, {"atom": "O193", "bonds_angstrom": {"N264": 1.313, "Zn51": 1.943, "Zn61": 2.163}, "bond_angles_degrees": [103.7, 116.6, 127.0], "iao_charge": -0.68, "iao_charge_in_the_clean_stack": -1.21}, {"atom": "Ga9", "bonds_angstrom": {"O92": 1.817, "O91": 1.837, "O122": 1.853, "O83": 1.931}, "bond_angles_degrees": [93.1, 101.9, 102.3, 104.3, 122.2, 126.4], "iao_charge": 1.0, "iao_charge_in_the_clean_stack": 0.96}, {"atom": "O241", "bonds_angstrom": {"Zn32": 2.054, "Hf167": 2.084, "Hf169": 2.116}, "bond_angles_degrees": [94.5, 111.6, 136.1], "iao_charge": -0.93, "iao_charge_in_the_clean_stack": -0.92}, {"atom": "In15", "bonds_angstrom": {"O240": 2.103, "O123": 2.116, "O109": 2.145, "O83": 2.162, "O111": 2.212}, "iao_charge": 1.1, "iao_charge_in_the_clean_stack": 1.08}, {"atom": "O140", "bonds_angstrom": {"Zn43": 1.92, "Zn59": 2.104, "Zn25": 2.17, "In22": 2.202}, "bond_angles_degrees": [84.6, 90.6, 93.1, 98.2, 148.7, 165.3], "iao_charge": -1.23, "iao_charge_in_the_clean_stack": -1.12}, {"atom": "In21", "bonds_angstrom": {"O230": 2.053, "O100": 2.114, "O98": 2.122, "O137": 2.21, "O240": 2.245}, "iao_charge": 1.1, "iao_charge_in_the_clean_stack": 1.1}], "new_bonds_angstrom": {"Ga3–O67": 1.86, "In18–O226": 2.41, "Zn25–O140": 2.17, "Zn42–O244": 2.06, "Zn42–O253": 2.18, "Zn47–O118": 2.25, "Zn51–O93": 2.07, "Zn51–O110": 1.96, "Zn60–O74": 2.08, "Hf179–O198": 2.66, "Hf180–O214": 2.27, "Hf180–N264": 2.46, "O193–N264": 1.31, "O197–N264": 1.33}, "broken_bonds_angstrom": {"Ga3–O193": 3.52, "Ga9–O241": 2.74, "In15–O140": 3.51, "In21–O123": 2.71, "Zn42–O193": 2.94, "Zn47–O67": 2.39, "Zn51–O197": 3.11, "Zn51–O226": 3.16, "Zn60–O223": 2.67}, "largest_move_of_a_host_atom_angstrom": {"within 5 Å": 1.27, "beyond": 1.06}, "hirshfeld_spins": {"N264": 0.49, "O193": 0.18, "O197": 0.16}, "hyperfine_couplings_MHz": [{"atom": "N264", "isotope": "N-14", "isotropic": 35.6, "principal_values": [0.2, 1.4, 105.2]}, {"atom": "O193", "isotope": "O-17", "isotropic": -21.0, "principal_values": [-88.0, 10.9, 14.0]}, {"atom": "O197", "isotope": "O-17", "isotropic": -16.8, "principal_values": [-74.1, 10.4, 13.3]}, {"atom": "Zn61", "isotope": "Zn-67", "isotropic": 5.3, "principal_values": [3.6, 4.9, 7.5]}], "localised_orbitals": [{"eV": 0.1, "spin": "up", "filling": 1.0, "share_on_the_near_atoms": 0.89, "largest_shares": {"N264": 0.38, "O193": 0.2, "O197": 0.19}}, {"eV": 3.04, "spin": "down", "filling": 0.0, "share_on_the_near_atoms": 0.91, "largest_shares": {"N264": 0.44, "O193": 0.15, "O197": 0.13}}], "included_correction_for_periodic_images_eV": 1.05, "near_atoms_angstrom": {"N264": [0.76, -0.35, 0.6], "O193": [0.32, -0.63, 1.8], "Hf180": [-0.28, -1.44, -1.35], "O197": [2.06, -0.05, 0.56], "Hf148": [1.21, 1.7, -0.85], "O214": [1.31, 0.01, -2.05], "O253": [-1.99, -0.15, -1.39], "O259": [-1.37, -2.02, 0.41], "Zn42": [-2.41, -0.4, 0.73], "O209": [-0.69, 2.4, -0.96], "O226": [0.92, 2.26, 1.21], "Zn38": [-0.98, 2.23, 1.8], "O198": [-2.62, 1.42, 0.97], "Zn61": [-0.08, -2.75, 1.72], "O141": [1.27, -2.64, -1.48], "Zn51": [1.0, 0.07, 3.48], "Zn58": [3.09, -1.94, 0.96], "O130": [-1.02, -3.14, 3.37], "O204": [-2.21, -0.42, 4.35], "O110": [0.59, -1.11, 5.0], "Ga3": [-1.07, -1.91, 4.77], "Zn43": [0.85, 0.27, 6.55], "Zn25": [2.03, -2.42, 6.07], "O67": [-2.02, -2.8, 6.08], "O140": [1.51, -1.11, 7.72], "O100": [-3.05, 0.44, 8.61], "Zn59": [0.13, -0.54, 9.2], "O109": [3.29, 2.46, 8.56], "O123": [4.94, -0.39, 8.57], "In22": [2.48, -2.25, 9.33], "In15": [3.65, 0.75, 9.8], "O83": [1.97, -0.5, 10.35], "In21": [-4.21, 0.4, 10.38], "O122": [-0.45, -1.39, 11.29], "Hf167": [-1.72, -0.93, -11.28], "Hf169": [2.17, -0.75, -11.26], "O111": [2.65, 2.34, 10.97], "O230": [-3.68, -1.52, 10.88], "O98": [-5.28, 2.22, 10.18], "O241": [0.19, -0.42, -11.93], "Ga9": [1.05, -0.61, 12.04], "O137": [-2.69, 1.15, 11.8], "Zn32": [-0.23, 1.58, -12.1], "O92": [0.48, 1.08, 12.35], "O240": [4.83, 0.22, 11.45], "O91": [2.24, -1.57, 13.07]}}, "change of HSE06's formation energy in a cell of twice the area, eV": 0.07, "higher_forms_without_the_electronic_search": {"r²SCAN": [{"eV_higher": 1.0, "net_spin_moment_mu_B": 1, "new_bonds_angstrom": {"Zn30–O263": 2.0, "Zn42–O244": 2.08, "Zn42–O253": 2.12, "Zn51–O93": 2.07, "Zn51–O110": 1.97, "Zn54–O120": 2.14, "Zn59–O122": 2.26, "Zn60–O74": 2.06, "Hf180–O214": 2.24, "Hf183–O197": 2.69, "O193–N264": 1.33, "O226–N264": 1.38}, "broken_bonds_angstrom": {"Ga3–O193": 3.52, "Zn30–O226": 2.99, "Zn42–O193": 3.3, "Zn51–O197": 4.04, "Zn51–O226": 2.81, "Zn54–O255": 2.56, "Zn60–O223": 2.77, "Hf147–O229": 2.93}}, {"eV_higher": 1.2, "net_spin_moment_mu_B": 1, "new_bonds_angstrom": {"Zn42–O244": 1.96, "Zn42–O253": 2.09, "Zn42–N264": 2.1, "Zn51–O93": 2.02, "Zn51–O110": 2.06, "Zn60–O74": 2.1, "Zn61–O134": 2.09, "O108–Hf152": 2.61, "Hf180–O214": 2.09, "O193–N264": 1.3, "O259–N264": 1.4}, "broken_bonds_angstrom": {"Ga3–O193": 3.0, "Zn42–O193": 3.21, "Zn42–O259": 2.57, "Zn51–O197": 3.27, "Zn51–O226": 3.18, "Zn60–O223": 2.59}}]}}, {"charge": "+3", "formation_energy_eV": {"HSE06": -1.81, "HISS": -3.13, "r²SCAN": 1.18}, "in_HSE06": {"net_spin_moment_mu_B": 0, "atoms": [{"atom": "N264", "bonds_angstrom": {"O193": 1.412, "O197": 1.414, "Hf180": 2.279, "Hf148": 2.291}, "bond_angles_degrees": [71.6, 97.9, 109.5, 117.7, 122.3, 131.2], "iao_charge": -0.17}, {"atom": "Ga3", "bonds_angstrom": {"O110": 1.852, "O130": 1.86, "O67": 1.863, "O204": 1.917}, "bond_angles_degrees": [102.7, 102.8, 103.7, 109.4, 111.2, 126.5], "iao_charge": 1.0, "iao_charge_in_the_clean_stack": 1.01}, {"atom": "O193", "bonds_angstrom": {"N264": 1.412, "Zn51": 1.923, "Zn61": 2.099}, "bond_angles_degrees": [100.4, 107.6, 124.7], "iao_charge": -0.82, "iao_charge_in_the_clean_stack": -1.21}, {"atom": "Ga9", "bonds_angstrom": {"O92": 1.817, "O91": 1.837, "O122": 1.847, "O83": 1.938}, "bond_angles_degrees": [93.9, 102.2, 102.6, 104.0, 121.9, 125.9], "iao_charge": 1.0, "iao_charge_in_the_clean_stack": 0.96}, {"atom": "O241", "bonds_angstrom": {"Zn32": 2.049, "Hf167": 2.087, "Hf169": 2.115}, "bond_angles_degrees": [94.6, 111.7, 135.8], "iao_charge": -0.93, "iao_charge_in_the_clean_stack": -0.92}, {"atom": "In15", "bonds_angstrom": {"O240": 2.101, "O123": 2.116, "O109": 2.147, "O83": 2.167, "O111": 2.208}, "iao_charge": 1.1, "iao_charge_in_the_clean_stack": 1.08}, {"atom": "O140", "bonds_angstrom": {"Zn43": 1.936, "Zn59": 2.094, "Zn25": 2.161, "In22": 2.219}, "bond_angles_degrees": [84.3, 91.1, 92.1, 98.7, 148.9, 165.9], "iao_charge": -1.23, "iao_charge_in_the_clean_stack": -1.12}, {"atom": "In21", "bonds_angstrom": {"O230": 2.052, "O100": 2.109, "O98": 2.123, "O137": 2.224, "O240": 2.253}, "iao_charge": 1.1, "iao_charge_in_the_clean_stack": 1.1}], "new_bonds_angstrom": {"Ga3–O67": 1.86, "In18–O226": 2.4, "Zn25–O140": 2.16, "Zn42–O244": 2.11, "Zn42–O253": 2.19, "Zn47–O118": 2.28, "Zn51–O93": 2.07, "Zn51–O110": 2.01, "Zn60–O74": 2.12, "Hf148–N264": 2.29, "Hf179–O198": 2.66, "Hf180–O214": 2.36, "Hf180–N264": 2.28, "O193–N264": 1.41, "O197–N264": 1.41}, "broken_bonds_angstrom": {"Ga3–O193": 3.57, "Ga9–O241": 2.75, "In15–O140": 3.51, "In21–O123": 2.67, "Zn42–O193": 2.61, "Zn47–O67": 2.36, "Zn51–O197": 3.03, "Zn51–O226": 3.0, "Zn60–O223": 2.62}, "largest_move_of_a_host_atom_angstrom": {"within 5 Å": 1.14, "beyond": 1.06}, "localised_orbitals": [{"eV": 0.93, "spin": "both", "filling": 1.0, "share_on_the_near_atoms": 0.91, "largest_shares": {"N264": 0.43, "O193": 0.17, "O197": 0.14}}], "included_correction_for_periodic_images_eV": 0.61, "near_atoms_angstrom": {"N264": [0.66, -0.26, 0.41], "O193": [0.1, -0.45, 1.7], "Hf180": [-0.25, -1.43, -1.32], "O197": [2.05, -0.04, 0.53], "Hf148": [1.19, 1.65, -0.74], "O253": [-1.99, -0.16, -1.39], "Zn42": [-2.34, -0.4, 0.76], "O259": [-1.4, -2.06, 0.39], "O214": [1.4, 0.06, -2.11], "O209": [-0.7, 2.41, -0.9], "O226": [0.93, 2.31, 1.29], "Zn38": [-0.99, 2.22, 1.8], "Zn61": [-0.05, -2.54, 1.75], "O198": [-2.64, 1.42, 0.98], "O141": [1.28, -2.64, -1.51], "Zn51": [0.92, 0.12, 3.34], "Zn58": [3.02, -1.81, 0.94], "O130": [-1.01, -3.09, 3.35], "O204": [-2.21, -0.4, 4.35], "O110": [0.59, -1.06, 4.93], "Ga3": [-1.06, -1.87, 4.76], "Zn43": [0.87, 0.28, 6.49], "Zn25": [2.04, -2.39, 6.02], "O67": [-2.0, -2.78, 6.09], "O140": [1.53, -1.1, 7.68], "O100": [-3.04, 0.44, 8.62], "Zn59": [0.16, -0.53, 9.16], "O109": [3.29, 2.47, 8.55], "In22": [2.49, -2.25, 9.32], "O123": [4.96, -0.37, 8.57], "In15": [3.64, 0.75, 9.79], "O83": [1.96, -0.51, 10.33], "In21": [-4.21, 0.39, 10.37], "O122": [-0.46, -1.41, 11.32], "Hf167": [-1.71, -0.94, -11.27], "Hf169": [2.18, -0.76, -11.25], "O111": [2.64, 2.34, 10.96], "O230": [-3.69, -1.52, 10.89], "O98": [-5.27, 2.22, 10.19], "O241": [0.2, -0.43, -11.92], "Ga9": [1.05, -0.62, 12.04], "O137": [-2.69, 1.14, 11.8], "Zn32": [-0.22, 1.57, -12.09], "O92": [0.49, 1.07, 12.35], "O240": [4.82, 0.22, 11.45], "O91": [2.25, -1.57, 13.06]}}, "change of HSE06's formation energy in a cell of twice the area, eV": 0.06, "higher_forms_without_the_electronic_search": {"r²SCAN": [{"eV_higher": 0.13, "net_spin_moment_mu_B": 0, "new_bonds_angstrom": {"In18–O226": 2.43, "Zn42–O244": 2.13, "Zn42–O253": 2.2, "Zn51–O93": 2.06, "Zn51–O110": 2.07, "Zn60–O74": 2.11, "Hf148–N264": 2.3, "Hf180–O214": 2.33, "Hf180–N264": 2.29, "O193–N264": 1.44, "O197–N264": 1.43}, "broken_bonds_angstrom": {"Ga3–O193": 3.55, "Zn25–O87": 2.6, "Zn42–O193": 2.63, "Zn51–O197": 3.08, "Zn51–O226": 3.02, "Zn60–O223": 2.64}}, {"eV_higher": 0.69, "net_spin_moment_mu_B": 2, "new_bonds_angstrom": {"In18–O226": 2.38, "Zn51–O93": 2.14, "Zn51–O110": 2.15, "Zn60–O74": 2.1, "Hf148–N264": 2.4, "Hf180–N264": 2.33, "O197–N264": 1.24}, "broken_bonds_angstrom": {"In18–O197": 2.65, "Zn51–O197": 2.85, "Zn51–O226": 3.19, "Zn60–O223": 2.64}}, {"eV_higher": 0.75, "net_spin_moment_mu_B": 0, "new_bonds_angstrom": {"Zn42–O244": 1.98, "Zn42–O253": 2.21, "Zn42–N264": 1.95, "Zn51–O93": 2.2, "Zn61–O134": 2.2, "Hf179–O198": 2.54, "Hf180–O214": 2.17, "O193–N264": 1.41, "O259–N264": 1.48}, "broken_bonds_angstrom": {"Ga3–O193": 3.07, "Zn42–O193": 2.97, "Zn42–O259": 2.62}}, {"eV_higher": 0.96, "net_spin_moment_mu_B": 0, "new_bonds_angstrom": {"In18–O226": 2.45, "Zn51–O93": 2.14, "Zn51–O110": 2.14, "Zn60–O74": 2.09, "Hf148–N264": 2.2, "Hf180–O214": 2.33, "Hf180–N264": 2.28, "O197–N264": 1.27}, "broken_bonds_angstrom": {"Zn51–O197": 2.92, "Zn51–O226": 3.12, "Zn60–O223": 2.69}}, {"eV_higher": 1.81, "net_spin_moment_mu_B": 0, "new_bonds_angstrom": {"Zn42–O204": 2.03, "Hf148–N264": 2.53, "Hf180–O214": 2.15, "O259–N264": 1.27}, "broken_bonds_angstrom": {"Zn42–O259": 2.75, "Hf155–O259": 3.44}}]}}, {"charge": "+2", "formation_energy_eV": {"HSE06": 0.78, "HISS": 0.04, "r²SCAN": 2.65}, "in_HSE06": {"net_spin_moment_mu_B": 1, "atoms": [{"atom": "N264", "bonds_angstrom": {"O197": 1.327, "Hf180": 2.175, "Hf148": 2.184}, "bond_angles_degrees": [80.0, 116.0, 134.9], "iao_charge": -0.4}, {"atom": "O197", "bonds_angstrom": {"N264": 1.327, "Zn58": 2.114}, "bond_angles_degrees": [121.9], "iao_charge": -0.49, "iao_charge_in_the_clean_stack": -1.1}, {"atom": "In18", "bonds_angstrom": {"O126": 2.077, "O263": 2.117, "O252": 2.164, "O257": 2.192, "O226": 2.389}, "iao_charge": 1.11, "iao_charge_in_the_clean_stack": 1.07}, {"atom": "Zn30", "bonds_angstrom": {"O134": 1.848, "O226": 1.882, "O231": 1.882}, "bond_angles_degrees": [103.6, 117.6, 134.2], "iao_charge": 1.47, "iao_charge_in_the_clean_stack": 1.5}, {"atom": "O126", "bonds_angstrom": {"Ga2": 1.833, "In18": 2.077}, "bond_angles_degrees": [121.7], "iao_charge": -0.96, "iao_charge_in_the_clean_stack": -0.95}, {"atom": "Zn51", "bonds_angstrom": {"O193": 1.864, "O252": 1.89, "O93": 2.103, "O110": 2.16}, "bond_angles_degrees": [85.6, 96.4, 97.3, 104.4, 114.9, 151.4], "iao_charge": 1.48, "iao_charge_in_the_clean_stack": 1.48}, {"atom": "O226", "bonds_angstrom": {"Zn30": 1.882, "Zn38": 2.011, "Hf148": 2.226, "In18": 2.389}, "bond_angles_degrees": [85.2, 96.4, 98.7, 103.7, 115.5, 150.5], "iao_charge": -1.14, "iao_charge_in_the_clean_stack": -1.25}, {"atom": "Zn60", "bonds_angstrom": {"O208": 1.917, "O252": 1.953, "O222": 2.112, "O74": 2.147}, "bond_angles_degrees": [82.4, 103.9, 105.8, 109.3, 110.5, 132.7], "iao_charge": 1.48, "iao_charge_in_the_clean_stack": 1.48}], "new_bonds_angstrom": {"Ga3–O67": 1.99, "In18–O226": 2.39, "Zn51–O93": 2.1, "Zn51–O110": 2.16, "Zn59–O122": 2.3, "Zn60–O74": 2.15, "Hf148–N264": 2.18, "Hf180–N264": 2.18, "O197–N264": 1.33}, "broken_bonds_angstrom": {"In18–O197": 2.55, "Zn30–O126": 2.78, "Zn51–O197": 3.08, "Zn51–O226": 3.17, "Zn60–O223": 2.61}, "largest_move_of_a_host_atom_angstrom": {"within 5 Å": 1.28, "beyond": 0.65}, "hirshfeld_spins": {"N264": 0.55, "O197": 0.28}, "hyperfine_couplings_MHz": [{"atom": "O197", "isotope": "O-17", "isotropic": -34.0, "principal_values": [-134.5, 14.1, 18.4]}, {"atom": "N264", "isotope": "N-14", "isotropic": 29.3, "principal_values": [-4.2, -1.6, 93.7]}, {"atom": "Hf180", "isotope": "Hf-177", "isotropic": 49.1, "principal_values": [43.3, 44.6, 59.5]}, {"atom": "O214", "isotope": "O-17", "isotropic": -7.2, "principal_values": [-14.5, -3.8, -3.3]}], "localised_orbitals": [{"eV": 0.25, "spin": "up", "filling": 1.0, "share_on_the_near_atoms": 0.89, "largest_shares": {"N264": 0.45, "O197": 0.28}}, {"eV": 0.32, "spin": "up", "filling": 1.0, "share_on_the_near_atoms": 0.87, "largest_shares": {"N264": 0.42, "O197": 0.23}}, {"eV": 0.62, "spin": "down", "filling": 1.0, "share_on_the_near_atoms": 0.89, "largest_shares": {"N264": 0.44, "O197": 0.22}}, {"eV": 3.5, "spin": "down", "filling": 0.0, "share_on_the_near_atoms": 0.9, "largest_shares": {"N264": 0.46, "O197": 0.22}}], "included_correction_for_periodic_images_eV": 0.3, "near_atoms_angstrom": {"N264": [0.6, -0.18, 0.06], "O197": [1.84, -0.09, 0.53], "Hf180": [-0.45, -1.58, -1.23], "Zn42": [-1.69, -0.42, 1.45], "Hf148": [1.23, 1.7, -0.88], "O253": [-1.98, -0.19, -1.48], "O259": [-1.44, -2.14, 0.51], "O209": [-0.69, 2.41, -0.96], "O226": [0.95, 2.31, 1.25], "O193": [-0.32, -1.02, 2.73], "O214": [1.79, 0.31, -2.33], "O198": [-2.5, 1.25, 1.22], "Zn38": [-0.93, 2.24, 1.93], "O141": [1.26, -2.52, -1.51], "Zn61": [0.02, -2.76, 1.83], "Zn51": [0.99, 0.07, 3.49], "Zn58": [3.0, -1.8, 0.95], "In18": [3.27, 1.79, 1.49], "O263": [3.01, 2.65, -0.43], "O93": [-0.23, 1.75, 3.82], "O252": [2.63, 1.01, 3.4], "Zn30": [1.09, 4.19, 1.19], "O231": [0.6, 5.04, -0.42], "O257": [5.1, 0.81, 0.78], "O110": [0.73, -1.14, 5.26], "O126": [3.35, 3.51, 2.65], "Zn60": [3.95, 0.12, 4.52], "O134": [0.97, -5.47, 2.45], "O222": [-5.1, 0.44, 3.78], "O208": [3.91, -1.52, 5.52], "Ga2": [4.88, 4.52, 2.78], "O74": [4.54, 1.63, 5.92]}}, "change of HSE06's formation energy in a cell of twice the area, eV": -0.21, "higher_forms_without_the_electronic_search": {"r²SCAN": [{"eV_higher": 0.48, "net_spin_moment_mu_B": 1, "new_bonds_angstrom": {"Hf148–N264": 2.13, "Hf180–N264": 2.16, "O214–N264": 1.37}}, {"eV_higher": 0.66, "net_spin_moment_mu_B": 1, "new_bonds_angstrom": {"Zn42–O204": 2.15, "Zn42–N264": 2.16, "Hf148–N264": 2.69, "Hf180–O214": 2.21, "Hf180–N264": 2.2, "O259–N264": 1.41}, "broken_bonds_angstrom": {"Zn42–O259": 2.51, "Hf155–O259": 3.05}}]}}, {"charge": "+1", "formation_energy_eV": {"HSE06": 2.74, "HISS": 2.51, "r²SCAN": 3.72}, "in_HSE06": {"net_spin_moment_mu_B": 0, "atoms": [{"atom": "N264", "bonds_angstrom": {"O197": 1.488, "Zn42": 2.101, "Hf148": 2.116, "Hf180": 2.124}, "bond_angles_degrees": [77.2, 89.6, 115.7, 123.6, 125.8, 129.7], "iao_charge": -0.76}, {"atom": "In18", "bonds_angstrom": {"O126": 2.056, "O263": 2.074, "O257": 2.123, "O252": 2.152}, "bond_angles_degrees": [88.4, 90.4, 92.4, 115.3, 125.4, 146.3], "iao_charge": 1.09, "iao_charge_in_the_clean_stack": 1.07}, {"atom": "O197", "bonds_angstrom": {"N264": 1.488, "Zn58": 2.045, "Zn51": 2.116, "Hf148": 2.302}, "bond_angles_degrees": [63.7, 92.7, 107.0, 108.1, 125.5, 143.0], "iao_charge": -0.74, "iao_charge_in_the_clean_stack": -1.1}], "new_bonds_angstrom": {"Zn42–N264": 2.1, "Zn51–O93": 2.2, "Hf148–N264": 2.12, "Hf179–O198": 2.69, "Hf180–N264": 2.12, "O197–N264": 1.49}, "broken_bonds_angstrom": {"In18–O197": 2.72}, "largest_move_of_a_host_atom_angstrom": {"within 5 Å": 0.81, "beyond": 0.17}, "localised_orbitals": [{"eV": 0.47, "spin": "both", "filling": 1.0, "share_on_the_near_atoms": 0.86, "largest_shares": {"N264": 0.43, "O197": 0.17}}, {"eV": 0.85, "spin": "both", "filling": 1.0, "share_on_the_near_atoms": 0.91, "largest_shares": {"N264": 0.45, "O197": 0.21}}], "included_correction_for_periodic_images_eV": 0.07, "near_atoms_angstrom": {"N264": [0.35, -0.1, 0.07], "O197": [1.71, -0.07, 0.66], "Zn42": [-1.41, -0.28, 1.21], "Hf180": [-0.39, -1.58, -1.26], "Hf148": [1.21, 1.61, -0.83], "O253": [-2.0, -0.21, -1.45], "O259": [-1.4, -2.21, 0.46], "O209": [-0.68, 2.42, -0.9], "Zn51": [0.98, 0.5, 2.57], "O226": [0.95, 2.32, 1.31], "O193": [-0.23, -0.94, 2.76], "O214": [1.8, 0.28, -2.33], "O198": [-2.48, 1.31, 1.03], "Zn38": [-1.0, 2.42, 1.76], "O141": [1.31, -2.56, -1.5], "Zn61": [0.01, -2.69, 1.84], "Zn58": [2.92, -1.69, 0.95], "O263": [3.02, 2.53, -0.49], "In18": [3.45, 1.88, 1.43], "O252": [2.66, 1.25, 3.33], "O257": [5.19, 0.84, 0.79], "O126": [3.41, 3.81, 2.12]}}, "change of HSE06's formation energy in a cell of twice the area, eV": -0.06, "higher_forms_without_the_electronic_search": {"r²SCAN": [{"eV_higher": 0.22, "net_spin_moment_mu_B": 0, "new_bonds_angstrom": {"Zn42–O244": 2.1, "Zn42–O253": 2.22, "Zn51–O93": 2.12, "Zn51–N264": 2.07, "Hf148–N264": 2.25, "Hf179–O198": 2.59, "Hf180–O214": 2.43, "Hf180–N264": 2.19, "O197–N264": 1.54}, "broken_bonds_angstrom": {"Zn42–O193": 3.85, "Zn51–O197": 2.53}}, {"eV_higher": 0.85, "net_spin_moment_mu_B": 0, "new_bonds_angstrom": {"Zn42–N264": 2.03, "O108–Hf152": 2.59, "Hf148–N264": 2.25, "Hf180–N264": 2.03, "O253–N264": 1.59}}, {"eV_higher": 0.9, "net_spin_moment_mu_B": 2, "new_bonds_angstrom": {"Zn42–N264": 2.16, "Hf148–N264": 2.18, "Hf180–N264": 2.14}}, {"eV_higher": 0.96, "net_spin_moment_mu_B": 0, "new_bonds_angstrom": {"Zn42–N264": 2.21, "Hf148–N264": 2.47, "Hf179–O198": 2.59, "Hf179–N264": 2.26, "Hf180–N264": 2.07, "O253–N264": 1.53}}, {"eV_higher": 1.33, "net_spin_moment_mu_B": 0, "new_bonds_angstrom": {"Zn42–N264": 2.16, "Zn51–N264": 2.31, "Hf148–N264": 2.63, "Hf180–O214": 2.3, "Hf180–N264": 2.06, "O259–N264": 1.67}}]}}, {"charge": "0", "formation_energy_eV": {"HSE06": 5.22, "HISS": 5.38, "r²SCAN": 5.13}, "in_HSE06": {"net_spin_moment_mu_B": 1, "atoms": [{"atom": "N264", "bonds_angstrom": {"Zn42": 1.999, "Hf180": 2.072, "Hf148": 2.11}, "bond_angles_degrees": [95.9, 119.2, 140.8], "iao_charge": -0.89}], "new_bonds_angstrom": {"Zn42–N264": 2.0, "Hf148–N264": 2.11, "Hf180–N264": 2.07}, "largest_move_of_a_host_atom_angstrom": {"within 5 Å": 0.13, "beyond": 0.08}, "hirshfeld_spins": {"N264": 0.71}, "hyperfine_couplings_MHz": [{"atom": "N264", "isotope": "N-14", "isotropic": 23.1, "principal_values": [-14.4, -13.7, 97.3]}, {"atom": "O197", "isotope": "O-17", "isotropic": -40.0, "principal_values": [-63.5, -28.4, -28.2]}, {"atom": "O253", "isotope": "O-17", "isotropic": -22.3, "principal_values": [-35.6, -15.6, -15.6]}, {"atom": "Hf180", "isotope": "Hf-177", "isotropic": -24.9, "principal_values": [-26.3, -26.1, -22.3]}], "localised_orbitals": [{"eV": 0.32, "spin": "up", "filling": 1.0, "share_on_the_near_atoms": 0.75, "largest_shares": {"N264": 0.38, "O198": 0.06, "O193": 0.06}}, {"eV": 0.42, "spin": "up", "filling": 1.0, "share_on_the_near_atoms": 0.81, "largest_shares": {"N264": 0.37, "O197": 0.16, "O198": 0.07}}, {"eV": 0.45, "spin": "down", "filling": 1.0, "share_on_the_near_atoms": 0.76, "largest_shares": {"N264": 0.43}}, {"eV": 0.63, "spin": "down", "filling": 1.0, "share_on_the_near_atoms": 0.87, "largest_shares": {"N264": 0.46, "Zn42": 0.09, "O198": 0.09}}, {"eV": 3.77, "spin": "down", "filling": 0.0, "share_on_the_near_atoms": 0.87, "largest_shares": {"N264": 0.55}}], "included_correction_for_periodic_images_eV": 0.0, "near_atoms_angstrom": {"N264": [0.0, 0.0, 0.0], "Zn42": [-1.48, -0.33, 1.31], "Hf180": [-0.47, -1.58, -1.26], "Hf148": [1.23, 1.56, -0.72], "O197": [2.37, 0.26, 0.71], "Zn51": [1.13, 0.48, 2.3], "O253": [-2.15, -0.25, -1.46], "O209": [-0.68, 2.36, -0.98], "O259": [-1.4, -2.28, 0.49], "O226": [0.85, 2.34, 1.34], "O214": [1.77, 0.26, -2.27], "O193": [-0.11, -0.92, 2.74], "O198": [-2.51, 1.27, 1.38], "O141": [1.26, -2.53, -1.46], "Zn38": [-1.01, 2.38, 1.95], "Zn61": [0.07, -2.69, 1.82], "Zn58": [3.0, -1.59, 0.93]}}, "change of HSE06's formation energy in a cell of twice the area, eV": 0.0}, {"charge": "−1", "formation_energy_eV": {"HSE06": 7.88, "HISS": 8.69, "r²SCAN": 6.94}, "in_HSE06": {"net_spin_moment_mu_B": 0, "atoms": [{"atom": "N264", "bonds_angstrom": {"Zn42": 1.956, "Hf180": 1.967, "Hf148": 2.041, "Zn51": 2.327}, "bond_angles_degrees": [82.6, 85.1, 95.4, 117.0, 134.3, 147.5], "iao_charge": -1.18}], "new_bonds_angstrom": {"Zn42–N264": 1.96, "Zn51–N264": 2.33, "Hf148–N264": 2.04, "Hf180–N264": 1.97}, "largest_move_of_a_host_atom_angstrom": {"within 5 Å": 0.22, "beyond": 0.11}, "localised_orbitals": [{"eV": 0.82, "spin": "both", "filling": 1.0, "share_on_the_near_atoms": 0.8, "largest_shares": {"N264": 0.46, "O259": 0.08}}, {"eV": 1.02, "spin": "both", "filling": 1.0, "share_on_the_near_atoms": 0.87, "largest_shares": {"N264": 0.46, "Zn42": 0.08}}, {"eV": 1.65, "spin": "both", "filling": 1.0, "share_on_the_near_atoms": 0.92, "largest_shares": {"N264": 0.56, "O197": 0.1}}], "included_correction_for_periodic_images_eV": 0.06, "near_atoms_angstrom": {"N264": [0.13, -0.11, 0.09], "Zn42": [-1.45, -0.27, 1.24], "Hf180": [-0.44, -1.49, -1.18], "Hf148": [1.2, 1.46, -0.65], "Zn51": [1.18, 0.39, 2.11], "O209": [-0.68, 2.35, -0.99], "O253": [-2.21, -0.25, -1.44], "O197": [2.58, 0.3, 0.66], "O259": [-1.43, -2.28, 0.5], "O226": [0.85, 2.33, 1.37], "O214": [1.74, 0.24, -2.26], "O193": [-0.09, -0.89, 2.79], "Zn61": [0.08, -2.6, 1.8], "O198": [-2.5, 1.29, 1.48], "O141": [1.25, -2.57, -1.52], "Zn38": [-0.99, 2.38, 2.02], "Zn58": [3.01, -1.59, 0.9]}}, "change of HSE06's formation energy in a cell of twice the area, eV": 0.0, "higher_forms_without_the_electronic_search": {"HSE06": [{"eV_higher": 0.06, "net_spin_moment_mu_B": 0, "new_bonds_angstrom": {"Zn42–N264": 2.06, "Zn51–N264": 2.06, "Zn54–O120": 2.09, "Hf148–N264": 2.1, "Hf171–O202": 2.76, "Hf180–N264": 2.04, "Hf183–O197": 2.2}, "broken_bonds_angstrom": {"Zn51–O197": 3.02, "Zn54–O255": 2.52, "O119–Hf171": 3.0, "Hf147–O229": 2.94}}]}}], "agreement_of_the_functionals": {"formation_energies_of_one_sign": "5 of 7"}, "run_times": ["r²SCAN relaxation in our DFT code (263 atoms): 108 s on 16 vCPUs (AMD EPYC).", "search of the defect's forms with the learned potential PET-MAD, 2 runs (263 atoms): 169 to 295 s each on 16 vCPUs (AMD EPYC).", "r²SCAN single point with a search for lower states in our DFT code (263 atoms): 173 s on 32 vCPUs (AMD EPYC).", "r²SCAN rough single points on the proposed forms in our DFT code, 4 runs (263 atoms): 204 to 318 s each on 16 vCPUs (AMD EPYC 9755, Intel Xeon 6975P-C).", "r²SCAN relaxation in our DFT code, 41 runs (263 atoms): 17 to 68 s each on one H100.", "relaxations with a learned potential, and not DFT, 13 runs (263 atoms): 5 to 13 s each on one shared H100.", "r²SCAN single point with a search for lower states in our DFT code, 8 runs (263 atoms): 19 to 23 s each on one H100.", "HSE06 relaxation in our DFT code, 2 runs (263 to 526 atoms): 42 to 44 s each on one H200.", "HSE06 single point with a search for lower states in our DFT code (263 atoms): 1,211 s on 32 vCPUs (AMD EPYC).", "HSE06 relaxation in our DFT code, 16 runs (263 to 526 atoms): 27 to 207 s each on one H100.", "HSE06 single point with a search for lower states in our DFT code, 14 runs (263 atoms): 59 to 541 s each on one H100.", "HISS single point with a search for lower states in our DFT code, 7 runs (263 atoms): 77 to 110 s each on one H100.", "HISS single point with a search for lower states in our DFT code (263 atoms): 1,617 s on 32 vCPUs (AMD EPYC).", "TASK single point with a search for lower states in our DFT code, 7 runs (263 atoms): 19 to 21 s each on one H100.", "TASK single point with a search for lower states in our DFT code (263 atoms): 174 s on 32 vCPUs (AMD EPYC)."]}